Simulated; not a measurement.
{"formula": "Ba(BrO3)2", "space_group": "Fdd2", "property": "phonon spectrum", "method": {"name": "harmonic phonons by finite displacements in r²SCAN", "program": "The DFT code for the forces and phonopy 4.13 for the interpolation, with our own scripts for the force constants and sums", "known_error": "In our tests of r²SCAN on insulators without moments, the highest optical frequency at Γ, without any longitudinal shift, was typically 1.3% from the measured one (91 crystals) and the entropy at 298 K 1.2% (62), with nine in ten within about 6 and 4%, but one soft polar mode was 30% too low."}, "notes": ["The force constants are from frozen waves at 5 distinct wavevectors, on a superlattice that is at least 14 Å across.", "The LO–TO splitting is from Born charges and ε∞ found by perturbation theory with r²SCAN.", "The optical frequencies at Γ are without the shift of the longitudinal modes.", "The sums over the modes are given whether or not the crystal survives to each temperature, and leave out anharmonicity and thermal expansion.", "An instability between the calculated wavevectors could be missed, as could a weak one to a uniform strain.", "The Debye temperature is that of a Debye spectrum with the same mean frequency, and can lie far from the usual one, which rests on the sound waves.", "Wavevectors q are in the reciprocal axes of the conventional cell.", "The remaining notes are on the crystal's structure and ground state.", "A real form can lie above another if it is made at high pressure or temperature. DFT can also misrank two forms, as r²SCAN puts rutile above anatase, and hcp Co above bcc.", "The gap in r²SCAN is typically 20 to 30% too narrow, by our tests."], "caution": "Some of these results are doubtful; see the notes after them.", "values": {"has_imaginary_modes": null, "highest_frequency_cm-1": 872, "optical_frequencies_at_gamma_cm-1": [8, 20, 39, 48, 60, 62, 65, 83, 91, 94, 100, 107, 108, 108, 113, 115, 118, 119, 120, 123, 130, 133, 142, 163, 164, 169, 180, 348, 348, 355, 356, 371, 380, 386, 386, 430, 437, 441, 442, 767, 768, 784, 794, 801, 810, 811, 812, 835, 837, 845, 846], "highest_longitudinal_frequency_at_gamma_cm-1": 872, "frequencies_at_zone_boundary_cm-1": {"q = (0, 1, 0)": [16, 16, 30, 30, 51, 51, 71, 71, 75, 75, 81, 81, 95, 95, 108, 108, 111, 111, 115, 115, 120, 120, 125, 125, 138, 138, 167, 167, 187, 187, 352, 352, 355, 355, 376, 376, 387, 387, 434, 434, 442, 442, 774, 774, 801, 801, 804, 804, 825, 825, 840, 840, 845, 845], "q = (1, 0, 0)": [24, 24, 42, 42, 47, 47, 69, 69, 73, 73, 82, 82, 86, 86, 101, 101, 105, 105, 116, 116, 127, 127, 136, 136, 143, 143, 163, 163, 176, 176, 348, 348, 356, 356, 370, 370, 392, 392, 432, 432, 447, 447, 769, 769, 786, 786, 806, 806, 824, 824, 834, 834, 863, 863], "q = (1/2, 1/2, 1/2)": [26, 30, 42, 45, 50, 51, 59, 68, 69, 76, 82, 84, 89, 95, 99, 101, 103, 113, 114, 120, 121, 124, 129, 134, 136, 141, 167, 170, 174, 183, 349, 350, 352, 355, 381, 383, 386, 388, 434, 438, 441, 443, 768, 779, 786, 790, 803, 807, 812, 822, 836, 842, 852, 866], "q = (0, 0, 1)": [27, 27, 51, 51, 58, 58, 64, 64, 69, 69, 90, 90, 99, 99, 103, 103, 108, 108, 119, 119, 121, 121, 129, 129, 132, 132, 173, 173, 187, 187, 348, 348, 356, 356, 370, 370, 392, 392, 432, 432, 445, 445, 772, 772, 784, 784, 800, 800, 828, 828, 839, 839, 861, 861]}, "dispersion_cm-1": {"(ζ, 0, 0)": {"ζ = 0": [0, 0, 0, 8, 36, 44, 48, 60, 62, 65, 83, 91, 94, 100, 107, 108, 113, 115, 117, 119, 120, 123, 127, 133, 141, 142, 163, 169, 171, 180, 348, 348, 355, 356, 371, 380, 386, 391, 430, 441, 442, 451, 767, 768, 784, 800, 810, 811, 812, 823, 835, 837, 845, 872], "ζ = 1/2*": [10, 20, 21, 35, 44, 47, 50, 61, 67, 76, 82, 87, 90, 94, 102, 106, 108, 110, 115, 121, 124, 126, 127, 138, 141, 142, 163, 164, 174, 179, 348, 349, 355, 356, 370, 376, 389, 392, 430, 439, 444, 450, 768, 768, 783, 794, 804, 811, 820, 823, 834, 836, 853, 870], "ζ = 1": [24, 24, 42, 42, 47, 47, 69, 69, 73, 73, 82, 82, 86, 86, 101, 101, 105, 105, 116, 116, 127, 127, 136, 136, 143, 143, 163, 163, 176, 176, 348, 348, 356, 356, 370, 370, 392, 392, 432, 432, 447, 447, 769, 769, 786, 786, 806, 806, 824, 824, 834, 834, 863, 863]}, "(0, ζ, 0)": {"ζ = 0": [0, 0, 0, 12, 20, 39, 48, 60, 64, 65, 91, 93, 94, 100, 108, 108, 109, 113, 117, 118, 119, 120, 130, 130, 133, 142, 163, 164, 169, 202, 348, 355, 356, 356, 371, 380, 386, 386, 430, 437, 442, 443, 767, 784, 794, 801, 810, 810, 812, 826, 837, 845, 845, 846], "ζ = 1/2*": [12, 18, 22, 24, 45, 49, 59, 61, 64, 68, 82, 89, 95, 100, 107, 108, 111, 111, 116, 118, 118, 122, 126, 130, 137, 139, 164, 169, 173, 197, 349, 355, 355, 356, 372, 378, 386, 387, 431, 436, 442, 443, 769, 780, 797, 801, 807, 809, 817, 828, 837, 843, 845, 846], "ζ = 1": [16, 16, 30, 30, 51, 51, 71, 71, 75, 75, 81, 81, 95, 95, 108, 108, 111, 111, 115, 115, 120, 120, 125, 125, 138, 138, 167, 167, 187, 187, 352, 352, 355, 355, 376, 376, 387, 387, 434, 434, 442, 442, 774, 774, 801, 801, 804, 804, 825, 825, 840, 840, 845, 845]}, "(0, 0, ζ)": {"ζ = 0": [0, 0, 0, 8, 20, 39, 48, 62, 62, 65, 83, 91, 94, 100, 107, 108, 110, 113, 115, 118, 119, 120, 123, 130, 142, 144, 163, 164, 180, 190, 348, 348, 355, 359, 380, 384, 386, 386, 437, 438, 441, 442, 768, 770, 784, 794, 801, 810, 811, 820, 835, 845, 846, 870], "ζ = 1/2*": [21, 37, 46, 49, 50, 57, 63, 67, 68, 74, 82, 82, 85, 88, 98, 99, 107, 108, 118, 121, 122, 125, 128, 133, 138, 138, 166, 173, 176, 186, 350, 350, 352, 354, 381, 381, 388, 389, 434, 437, 442, 443, 768, 774, 784, 791, 801, 807, 810, 824, 835, 846, 849, 870], "ζ = 1": [27, 27, 51, 51, 58, 58, 64, 64, 69, 69, 90, 90, 99, 99, 103, 103, 108, 108, 119, 119, 121, 121, 129, 129, 132, 132, 173, 173, 187, 187, 348, 348, 356, 356, 370, 370, 392, 392, 432, 432, 445, 445, 772, 772, 784, 784, 800, 800, 828, 828, 839, 839, 861, 861]}}, "density_of_states": {"bin_width_cm-1": 50, "percent_of_modes": [9, 18, 21, 7, 0, 0, 3, 12, 7, 0, 0, 0, 0, 0, 0, 7, 12, 3]}, "mean_frequency_cm-1": 323, "mean_frequency_by_element_cm-1": {"Ba": 94, "Br": 252, "O": 385}, "debye_temperature_of_the_mean_frequency_K": 620, "widest_gap_cm-1": 316, "branch_groups": [{"branches": 26, "range_cm-1": [0, 146], "kinetic_energy_percent": {"O": 47, "Br": 31, "Ba": 22}}, {"branches": 4, "range_cm-1": [163, 202], "kinetic_energy_percent": {"O": 87}}, {"branches": 4, "range_cm-1": [347, 359], "kinetic_energy_percent": {"O": 89, "Br": 11}}, {"branches": 4, "range_cm-1": [369, 393], "kinetic_energy_percent": {"O": 88, "Br": 12}}, {"branches": 4, "range_cm-1": [430, 451], "kinetic_energy_percent": {"O": 78, "Br": 22}}, {"branches": 12, "range_cm-1": [767, 872], "kinetic_energy_percent": {"O": 83, "Br": 17}}], "zero_point_energy_meV_per_atom": 60.1, "vibrational_free_energy_meV_per_atom": {"50 K": 59, "100 K": 55, "200 K": 36, "298 K": 10, "600 K": -107, "1000 K": -318}, "vibrational_entropy_J_per_K_mol_atoms": {"50 K": 5.2, "100 K": 12.1, "200 K": 22.1, "298 K": 29.3, "600 K": 44.3, "1000 K": 56.4}, "isochoric_heat_capacity_J_per_K_mol_atoms": {"50 K": 7.5, "100 K": 12.2, "200 K": 16.7, "298 K": 19.5, "600 K": 23.0, "1000 K": 24.2}, "isochoric_specific_heat_at_298_K_J_per_g_K": 0.445, "mean_on_site_force_constant_N_per_m": {"Ba": 87, "Br": 655, "O": 221}, "rms_displacement_along_one_axis_at_298_K_Å": null, "rms_displacement_along_one_axis_at_0_K_Å": null, "rms_displacement_by_axis_at_298_K_Å": null}, "measured": ["Measured on Ba(BrO3)2 (phase not stated): standard entropy 242.67 J/(mol K).", "Measured on Ba(BrO3)2 (phase not stated): standard entropy 59 cal/(mol K) (298 K).", "Measured on Ba(BrO3)2 (phase not stated): standard entropy 59 cal/(mol K), or 27.4 J/(K·mol of atoms) (298 K)."], "structure": {"cell": {"a": 12.192, "b": 13.639, "c": 7.847}, "sites": [["Ba", "8a", 0, 0, 0], ["Br", "16b", 0.0549, 0.2298, 0.6935], ["O", "16b", 0.023, 0.3672, 0.235], ["O", "16b", 0.0386, 0.1916, 0.1206], ["O", "16b", 0.1241, 0.4476, 0.7738]], "relaxed_in": "r²SCAN", "starting_structure": "a calculated one from the Materials Project"}, "ground_state": {"method": "r²SCAN", "program": "dft", "energy_above_hull_meV_per_atom": 131, "magnetic_order": "none"}, "notes_on_the_results": {"notes": ["No mode is imaginary at the wavevectors that were calculated. Between them the interpolation dips to 13i cm⁻¹ in a few modes, which is probably its own error. Calculated directly at q = (0, 0, 1/4), where it gave 11i, the lowest mode is 11 cm⁻¹.", "The mode of 8 cm⁻¹ at Γ is within the calculation's noise of zero, and so might be imaginary.", "The zone's boundary is listed only where a wave doubles the cell. The softest mode there has 69% of its kinetic energy on O and 31% on Br. O moves furthest.", "The displacements are unsettled and may be far off, and the sums at 50 to 200 K are less sure than the rest, since they rest on the longest waves, which the interpolation makes too soft.", "The dispersion's lines are in the reciprocal axes of the conventional cell, and run from Γ up to the wave that doubles the primitive cell. A point with * is interpolated, which is least sure for the lowest branches, and can make a real mode imaginary. At ζ = 0 the longitudinal modes have their shift for that direction. Here the interpolation may well make the lowest modes too soft.", "The remaining notes are on the crystal's structure and ground state.", "Another structure of this formula, a measured one (COD 7222997) in space group C2/c, lies 12 meV per atom below the crystal."]}, "run_times": {"this_property": ["r²SCAN single point, 30 runs (18 atoms): from 28 s to 52 s (both of those: 32 k-points) on 4 vCPUs (Intel Xeon), summing to 20 min.", "r²SCAN single point, 110 runs: from 7 s (36 atoms, 16 k-points) to 2.7 min (144 atoms, 9 k-points) on 16 vCPUs, summing to 59 min.", "r²SCAN DFPT permittivity and Born charges with their ground state (18 atoms, 32 k-points, further k-points of its own for the field's response): 21 s on 16 vCPUs (Intel Xeon).", "phonopy, phonon spectrum and thermal properties from given force constants (18 atoms): 7 s on 4 vCPUs (AMD EPYC).", "phonopy, phonon density of states from given force constants (18 atoms): 3 s on 4 vCPUs (AMD EPYC).", "phonopy, phonon dispersion from given force constants (18 atoms): 2 s on 4 vCPUs (AMD EPYC).", "Together these used 17 vCPU-hours."]}}